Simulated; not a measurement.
{"formula": "FeTeS", "space_group": "Pmn2_1", "property": "phonon spectrum", "method": {"name": "harmonic phonons by finite displacements in r²SCAN", "program": "The DFT code for the forces and phonopy 4.13 for the interpolation, with our own scripts for the force constants and sums", "known_error": "In our tests of r²SCAN on insulators without moments, the highest optical frequency at Γ, without any longitudinal shift, was typically 1.3% from the measured one (91 crystals) and the entropy at 298 K 1.2% (62), with nine in ten within about 6 and 4%, but one soft polar mode was 30% too low."}, "notes": ["The force constants are from frozen waves at 8 distinct wavevectors, on a superlattice that is at least 7 Å across.", "The LO–TO splitting is from Born charges and ε∞ found by perturbation theory with r²SCAN.", "The optical frequencies at Γ are without the shift of the longitudinal modes.", "On a superlattice under 10 Å across the displacements may be off by 5% or more, since it has few of the long waves on which they rest.", "The sums over the modes are given whether or not the crystal survives to each temperature, and leave out anharmonicity and thermal expansion.", "An instability between the calculated wavevectors could be missed, as could a weak one to a uniform strain.", "The Debye temperature is that of a Debye spectrum with the same mean frequency, and can lie far from the usual one, which rests on the sound waves.", "The dispersion's lines are in the reciprocal axes of the conventional cell, and run from Γ up to the wave that doubles the primitive cell. A point with * is interpolated, which is least sure for the lowest branches, and can make a real mode imaginary. At ζ = 0 the longitudinal modes have their shift for that direction. On a superlattice under 10 Å across, a low mode with * can be off by half or more, as one was in our test of HfVGe.", "Wavevectors q are in the reciprocal axes of the conventional cell.", "The values leave out spin–orbit coupling."], "caution": "The crystal's structure or ground state is in some doubt; see the notes after the results.", "structure": {"cell": {"a": 3.662, "b": 5.845, "c": 4.852}, "sites": [["Fe", "2a", 0, 0.228, 0], ["Te", "2a", 0, 0.6281, 0.2032], ["S", "2a", 0, 0.8881, 0.7777]], "relaxed_in": "r²SCAN", "starting_structure": "a calculated one from the Open Quantum Materials Database"}, "values": {"has_imaginary_modes": false, "highest_frequency_cm-1": 394, "optical_frequencies_at_gamma_cm-1": [124, 160, 166, 210, 233, 237, 237, 259, 267, 272, 311, 322, 326, 337, 365], "highest_longitudinal_frequency_at_gamma_cm-1": 394, "frequencies_at_zone_boundary_cm-1": {"q = (0, 1/2, 0)": [77, 89, 96, 123, 153, 154, 204, 212, 222, 252, 270, 275, 287, 298, 324, 336, 338, 389], "q = (0, 0, 1/2)": [100, 100, 117, 117, 151, 151, 220, 220, 231, 231, 265, 265, 294, 294, 327, 327, 360, 360], "q = (0, 1/2, 1/2)": [104, 104, 121, 121, 160, 160, 213, 213, 226, 226, 260, 260, 298, 298, 330, 330, 364, 364], "q = (1/2, 0, 1/2)": [116, 116, 144, 144, 189, 189, 223, 223, 252, 252, 253, 253, 288, 288, 331, 331, 337, 337], "q = (1/2, 1/2, 0)": [126, 126, 153, 153, 172, 172, 231, 231, 254, 254, 259, 259, 306, 306, 324, 324, 337, 337], "q = (1/2, 0, 0)": [129, 129, 144, 144, 171, 171, 234, 234, 249, 249, 261, 261, 298, 298, 320, 320, 338, 338], "q = (1/2, 1/2, 1/2)": [131, 131, 143, 143, 174, 174, 224, 224, 257, 257, 259, 259, 290, 290, 335, 335, 339, 339]}, "dispersion_cm-1": {"(ζ, 0, 0)": {"ζ = 0": [0, 0, 0, 124, 160, 166, 214, 233, 237, 237, 259, 267, 272, 322, 326, 332, 337, 365], "ζ = 1/8*": [38, 44, 61, 134, 160, 165, 216, 234, 237, 243, 259, 264, 275, 320, 323, 333, 334, 362], "ζ = 1/4*": [74, 84, 114, 153, 159, 162, 221, 238, 239, 253, 260, 261, 280, 312, 323, 325, 334, 355], "ζ = 3/8*": [107, 115, 152, 152, 154, 170, 227, 239, 243, 253, 260, 263, 290, 304, 318, 324, 333, 346], "ζ = 1/2": [129, 129, 144, 144, 171, 171, 234, 234, 249, 249, 261, 261, 298, 298, 320, 320, 338, 338]}, "(0, ζ, 0)": {"ζ = 0": [0, 0, 0, 124, 162, 166, 210, 233, 237, 249, 259, 270, 272, 311, 322, 326, 338, 394], "ζ = 1/8*": [23, 29, 46, 122, 157, 167, 209, 230, 240, 249, 257, 271, 274, 310, 323, 326, 339, 393], "ζ = 1/4*": [45, 56, 88, 115, 148, 166, 206, 225, 237, 246, 262, 272, 280, 306, 324, 328, 340, 391], "ζ = 3/8*": [65, 78, 105, 119, 141, 163, 205, 221, 223, 250, 268, 273, 285, 301, 324, 332, 340, 390], "ζ = 1/2": [77, 89, 96, 123, 153, 154, 204, 212, 222, 252, 270, 275, 287, 298, 324, 336, 338, 389]}, "(0, 0, ζ)": {"ζ = 0": [0, 0, 0, 124, 160, 167, 210, 237, 237, 244, 264, 267, 272, 311, 324, 337, 342, 365], "ζ = 1/8*": [31, 34, 49, 123, 160, 163, 211, 236, 238, 242, 263, 267, 274, 310, 329, 335, 341, 365], "ζ = 1/4*": [59, 67, 94, 119, 153, 159, 212, 232, 234, 240, 263, 267, 279, 307, 330, 334, 343, 365], "ζ = 3/8*": [83, 94, 112, 126, 141, 157, 215, 226, 229, 237, 264, 266, 286, 301, 326, 331, 352, 364], "ζ = 1/2": [100, 100, 117, 117, 151, 151, 220, 220, 231, 231, 265, 265, 294, 294, 327, 327, 360, 360]}}, "density_of_states": {"bin_width_cm-1": 20, "percent_of_modes": [0, 0, 0, 1, 2, 6, 7, 9, 6, 1, 4, 11, 11, 8, 7, 4, 16, 4, 2, 0]}, "mean_frequency_cm-1": 233, "mean_frequency_by_element_cm-1": {"Fe": 252, "Te": 158, "S": 290}, "debye_temperature_of_the_mean_frequency_K": 448, "widest_gap_cm-1": 15, "branch_groups": [{"branches": 6, "range_cm-1": [0, 189], "kinetic_energy_percent": {"Te": 81, "Fe": 14}}, {"branches": 12, "range_cm-1": [204, 394], "kinetic_energy_percent": {"S": 47, "Fe": 43}}], "zero_point_energy_meV_per_atom": 43.4, "vibrational_free_energy_meV_per_atom": {"50 K": 43, "100 K": 41, "200 K": 29, "298 K": 8, "600 K": -100, "1000 K": -300}, "vibrational_entropy_J_per_K_mol_atoms": {"50 K": 1.2, "100 K": 6.0, "200 K": 16.9, "298 K": 25.3, "600 K": 41.7, "1000 K": 54.2}, "isochoric_heat_capacity_J_per_K_mol_atoms": {"50 K": 3.4, "100 K": 11.2, "200 K": 19.6, "298 K": 22.2, "600 K": 24.2, "1000 K": 24.7}, "isochoric_specific_heat_at_298_K_J_per_g_K": 0.31, "mean_on_site_force_constant_N_per_m": {"Fe": 222, "Te": 211, "S": 166}, "rms_displacement_along_one_axis_at_298_K_Å": {"Fe": 0.059, "Te": 0.059, "S": 0.065}, "rms_displacement_along_one_axis_at_0_K_Å": {"Fe": 0.037, "Te": 0.031, "S": 0.044}, "rms_displacement_by_axis_at_298_K_Å": {"Fe": {"a": 0.062, "b": 0.056, "c": 0.058}, "Te": {"a": 0.06, "b": 0.058, "c": 0.058}, "S": {"a": 0.069, "b": 0.061, "c": 0.064}}}, "ground_state": {"method": "r²SCAN", "program": "dft", "energy_above_hull_meV_per_atom": 167, "magnetic_order": "none"}, "notes_on_the_results": {"notes": ["The zone's boundary is listed only where a wave doubles the cell. The softest mode there has 75% of its kinetic energy on Te and 23% on Fe, and moves the atoms mostly along a. Te moves furthest.", "The remaining notes are on the crystal's structure and ground state.", "Without spin–orbit coupling, a narrow gap in r²SCAN of a compound of Sb, Te, Hg or Tl can be too wide as well as too narrow."]}, "run_times": {"this_property": ["r²SCAN single point (6 atoms, 576 k-points): 33 s on 4 vCPUs (Intel Xeon).", "r²SCAN single point, 53 runs: from 9 s (6 atoms, 576 k-points) to 37 s (12 atoms, 288 k-points) on 16 vCPUs, summing to 17 min.", "r²SCAN DFPT permittivity and Born charges with their ground state (6 atoms, 224 k-points, further k-points of its own for the field's response): 14 s on 16 vCPUs (AMD EPYC).", "phonopy, phonon spectrum and thermal properties from given force constants (6 atoms): 2 s on 4 vCPUs (AMD EPYC).", "phonopy, phonon density of states from given force constants (6 atoms): 1 s on 4 vCPUs (AMD EPYC).", "phonopy, phonon dispersion from given force constants (6 atoms): 2 s on 4 vCPUs (AMD EPYC).", "Together these used 4.5 vCPU-hours."]}}